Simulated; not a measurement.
{"formula": "C4H8N2O3", "space_group": "P2_1/c", "property": "relaxed structure and formation energy", "method": {"name": "r²SCAN+rVV10", "program": "dft", "known_error": "On molecular and organic crystals with hydrogen in our tests, none with a Hubbard U, it put 14 formation energies 0.1 eV per atom below their measured enthalpies, and made volumes 5% too small, on average."}, "notes": ["The hull is built from a list of measured and predicted phases of these elements, in the same method. Most of those were relaxed by a learned potential and then loosely by DFT, which in a few left the potential's cell as it was.", "The formation energy leaves out zero-point energy, which matters with so much hydrogen, and in our tests those of compounds rich in N–H bonds lay 0.06 to 0.19 eV per atom below their measured enthalpies.", "The cohesive energy is relative to free atoms, and not to free molecules.", "An organic compound can lie far above the hull and still keep, since its bonds change only over high barriers.", "The groups are judged by their atoms' distances, and leave out bonds to metals.", "A label such as C1 counts that element's sites, in the structure's order.", "The formation energy is relative to graphite, H₂ molecules, O₂ molecules and N₂ molecules.", "In a crystal of molecules, the gap in r²SCAN+rVV10 was typically 35 to 45% narrower than by G₀W₀ in our tests."], "values": {"formation_energy_eV_per_atom": -0.546, "energy_above_hull_meV_per_atom": 118, "cohesive_energy_eV_per_atom": 4.53, "band_gap_eV": 4.83, "gap_is_direct": false, "least_direct_gap_eV": 4.86, "density_g_per_cm3": 1.61, "volume_Å3_per_atom": 8.02, "magnetic_order": "none", "covalent_groups_of_non_metals_per_formula_unit": {"C4H8N2O3": 1}, "dimensions_of_bonding": 0, "is_polar": false, "nearest_neighbours_Å": {"H–N": 1.02, "C–H": 1.09, "C–O": 1.24}, "neighbours": {"C1": "1 O at 1.24 Å, 1 N at 1.33 Å (O–C–N 123°) and 1 C at 1.51 Å", "C2 and C3": "2 H at 1.09 to 1.10 Å (107 to 110° apart), 1 N at 1.45 to 1.47 Å and 1 C at 1.51 to 1.52 Å (N–C–C 109 to 113°)", "C4": "2 O at 1.25 and 1.26 Å (126° apart) and 1 C at 1.52 Å", "H1, H5 and H6": "1 N at 1.02 to 1.04 Å, facing 1 O at 1.78 to 1.93 Å (N–H···O 147 to 157°)", "H2, H3, H4 and H7": "1 C at 1.09 to 1.10 Å", "H8": "1 N at 1.04 Å, facing 1 O at 1.72 Å (N–H···O 160°)", "O1, O2 and O3": "1 C at 1.24 to 1.26 Å", "N1": "1 H at 1.02 Å and 2 C at 1.33 and 1.45 Å (C–N–C 121°)", "N2": "3 H (1 at 1.03 and 2 at 1.04 Å) and 1 C at 1.47 Å"}, "lowest_mixture_of_other_formulas": [{"formula": "(NH4)2CO3·H2O", "space_group": "Pnma", "share_of_atoms": 0.5, "formation_energy_eV_per_atom": -0.855, "structure_is_from": "OQMD"}, {"formula": "NH4CH2O2N", "space_group": "Ibam", "share_of_atoms": 0.324, "formation_energy_eV_per_atom": -0.731, "structure_is_from": "the Materials Project"}, {"formula": "C", "share_of_atoms": 0.176}], "energy_above_that_mixture_meV_per_atom": 118}, "measured": ["Measured at 293 K: a = 8.123 Å, b = 9.554 Å, c = 7.822 Å and β = 107.60° (Moggach et al., Acta Crystallographica B, 2006; COD 2100434). The relaxed volume is 5.7% smaller. In the measured cell, the relaxed fractional coordinates put every atom but H within 0.10 Å of its measured place, and every H within 0.33 Å. A measured place of H is often rough, above all where it was found with X-rays, which hardly see H and put it too near the atom that it is bonded to.", "Measured: volume 8.33 Å³/atom (100 K, diffraction)."], "structure": {"cell": {"a": 7.758, "b": 9.462, "c": 7.675, "beta": 104.43}, "sites": [["C", "4e", 0.0144, 0.1692, 0.2617], ["C", "4e", 0.1561, 0.092, 0.4003], ["C", "4e", 0.2639, 0.6576, 0.4652], ["C", "4e", 0.3621, 0.5556, 0.609], ["H", "4e", 0.1101, 0.016, 0.8351], ["H", "4e", 0.1188, 0.097, 0.5284], ["H", "4e", 0.1697, 0.5179, 0.8639], ["H", "4e", 0.2146, 0.7455, 0.5313], ["H", "4e", 0.3124, 0.227, 0.9417], ["H", "4e", 0.3721, 0.1493, 0.3073], ["H", "4e", 0.3596, 0.7012, 0.3958], ["H", "4e", 0.4173, 0.1293, 0.5376], ["O", "4e", 0.0203, 0.2002, 0.7502], ["O", "4e", 0.3277, 0.0743, 0.0885], ["O", "4e", 0.4715, 0.6105, 0.7397], ["N", "4e", 0.1172, 0.5916, 0.337], ["N", "4e", 0.3276, 0.1659, 0.4228]], "relaxed_in": "r²SCAN+rVV10", "before_relaxation": {"source": "a measured one from the Crystallography Open Database", "space_group": "P2_1/c", "cell": {"a": 8.123, "b": 9.554, "c": 7.822, "beta": 107.6}, "sites": [["C", "4e", 0.0146, 0.1707, 0.2567], ["C", "4e", 0.1569, 0.0946, 0.3969], ["C", "4e", 0.2664, 0.6556, 0.4657], ["C", "4e", 0.3619, 0.5532, 0.6106], ["H", "4e", 0.1142, 0.0005, 0.8188], ["H", "4e", 0.1284, 0.0917, 0.5126], ["H", "4e", 0.1673, 0.5031, 0.8554], ["H", "4e", 0.2265, 0.7366, 0.524], ["H", "4e", 0.3126, 0.2431, 0.9611], ["H", "4e", 0.3476, 0.1717, 0.3196], ["H", "4e", 0.3476, 0.6897, 0.401], ["H", "4e", 0.4065, 0.1239, 0.5069], ["O", "4e", 0.0217, 0.2019, 0.7393], ["O", "4e", 0.3219, 0.0732, 0.0917], ["O", "4e", 0.4744, 0.6061, 0.7392], ["N", "4e", 0.1172, 0.5927, 0.3362], ["N", "4e", 0.322, 0.169, 0.4237]]}}, "notes_on_the_results": {"notes": ["DFT reaches this structure both by itself and after a learned potential has taken the relaxation's first steps. No distortion of lower symmetry was looked for, except any that an order of spins or orbitals brings, so the crystal may be unstable against one.", "Its volume ends 6% smaller than in the measured structure from which it began. The calculation leaves out thermal and zero-point expansion.", "The strongest bonds, judged by their lengths, form separate C₄H₈O₃N₂ groups, and the shortest contact between those is H–O at 1.72 Å. Between atoms other than H it is O–N at 2.71 Å.", "Another structure of this formula, a measured one (COD 2215317) in space group P2_1, made of separate C₄H₈O₃N₂ molecules whose atoms are bonded differently, lies 24 meV per atom below the crystal. That structure has a formation energy of −0.569 eV per atom and 7.8 Å³ per atom, and is listed with 34 atoms in its primitive cell. On its own mesh of k-points, that structure's gap is 4.7 eV in r²SCAN+rVV10.", "No moments survive from a start with parallel spins.", "The band gap is indirect, from the zone-boundary point k = (0.5, 0, 0) to Γ. The least direct gap lies at a point near k = (0.08, 0, 0.02). Here k is in the reciprocal axes of the conventional cell."]}, "run_times": {"relaxation_and_ground_state": ["The learned potential PET-MAD, first guess at the structure, which DFT may not use (68 atoms): 43 s on 4 vCPUs (AMD EPYC).", "r²SCAN+rVV10 single point, 2 runs (68 atoms, 16 k-points, spin-polarised): 1.8 min each on 16 vCPUs (Intel Xeon).", "r²SCAN+rVV10 relaxation, 4 runs (68 atoms): from 36 s (72 k-points, 2 steps) to 2.7 min (16 k-points, 18 steps) on 16 vCPUs (Intel Xeon), summing to 5.8 min.", "r²SCAN+rVV10 single point with band energies, 3 runs (68 atoms, 16 k-points): from 12 s (bands at 22 k-points) to 1.7 min (bands at 65 k-points) on 16 vCPUs (Intel Xeon), summing to 2.1 min.", "Together these used 3.1 vCPU-hours."]}}